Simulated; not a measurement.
{"formula": "Ba2CrO4", "space_group": "P2_1/c", "property": "electronic permittivity and Born charges", "method": {"name": "HSE06 perturbation theory, with the ions held, on the structure from r²SCAN+U (U = 1 eV on Cr), in its magnetic order and averaged over that order's domains", "program": "dft", "known_error": "In our tests of HSE06 on 15 magnetic insulators, beside four in which it gave no value or didn't finish, the electronic permittivity was typically 6% from the measured one, and no crystal's mean error was much over 10%, except in two compounds of Eu, whose values were 20 and 51% too high."}, "notes": ["The indices and the reflectance, at normal incidence, hold well below the gap and above the vibrations, and the polarisability is by Clausius and Mossotti's relation. A single permittivity is a mean over directions, and the single index and the reflectance follow from the mean electronic permittivity. The principal indices are listed lowest first, and the birefringence is their spread.", "Tensors have x along a and y in the plane of a and b, and a Born tensor is that of the atom at its site's listed position, with a row for each direction of the field. An element's sites are numbered in the structure's order.", "The structure's stability wasn't tested in HSE06.", "The remaining notes are on the crystal's structure and ground state.", "In our tests on oxides, the gap in r²SCAN with a U missed measured ones by 0.5 eV on average, and was about as often too wide as too narrow.", "r²SCAN+U can choose the wrong magnetic order, or give one to a crystal that really has none.", "With a U, an order of the d orbitals can distort a crystal far more than it really does."], "caution": "The crystal's structure or ground state is in some doubt; see the notes after the results.", "values": {"electronic_permittivity": 3.74, "refractive_index": 1.93, "principal_refractive_indices": [1.892, 1.942, 1.97], "birefringence": 0.078, "reflectance_below_the_gap": 0.101, "electronic_polarisability_Å3_per_formula_unit": 13.6, "electronic_permittivity_tensor": [[3.76, 0, 0.04], [0, 3.88, 0], [0.04, 0, 3.59]], "born_charges_e": [{"site": "Ba1", "mean": 2.9, "tensor": [[2.82, 0.11, -0.08], [-0.08, 2.74, 0.02], [0.05, 0.15, 3.14]]}, {"site": "Ba2", "mean": 2.77, "tensor": [[2.71, 0.08, 0.11], [0.06, 3.27, -0.05], [-0.03, 0.04, 2.33]]}, {"site": "Cr", "mean": 3.45, "tensor": [[3.68, 0.08, 0.11], [0.04, 3.78, 0.03], [0.15, -0.02, 2.9]]}, {"site": "O1", "mean": -2.3, "tensor": [[-2.94, -0.67, 0.5], [-0.51, -2.11, 0.29], [0.51, 0.21, -1.84]]}, {"site": "O2", "mean": -2.27, "tensor": [[-1.86, 0.13, 0.13], [0.08, -2.07, -0.53], [0.06, -0.48, -2.87]]}, {"site": "O3", "mean": -2.27, "tensor": [[-1.43, 0.22, 0.06], [0.26, -3.83, 0.17], [0.09, 0.1, -1.53]]}, {"site": "O4", "mean": -2.29, "tensor": [[-2.98, -0.46, -0.82], [-0.33, -1.77, -0.34], [-0.82, -0.18, -2.13]]}]}, "structure": {"cell": {"a": 5.972, "b": 7.636, "c": 11.801, "beta": 117.61}, "sites": [["Ba", "4e", 0.0358, 0.0023, 0.3035], ["Ba", "4e", 0.3156, 0.1533, 0.0742], ["Cr", "4e", 0.3367, 0.7184, 0.0803], ["O", "4e", 0.1477, 0.678, 0.6404], ["O", "4e", 0.2198, 0.6847, 0.4246], ["O", "4e", 0.2992, 0.0089, 0.5758], ["O", "4e", 0.3451, 0.217, 0.8346]], "relaxed_in": "r²SCAN+U (U = 1 eV on Cr)", "starting_structure": "a measured one from the Crystallography Open Database"}, "ground_state": {"method": "r²SCAN+U", "program": "dft", "energy_above_hull_meV_per_atom": 0, "magnetic_order": "ferrimagnetic", "kind_of_order_is_decided_in_this_method": false}, "notes_on_the_results": {"notes": ["The remaining notes are on the crystal's structure and ground state.", "The crystal's relaxation began in space group Pna2_1 with 28 atoms in the primitive cell, and didn't keep that symmetry.", "The magnetic order is undecided, since the lowest states are too close to rank with confidence."]}, "run_times": {"this_property": ["HSE06 single point (28 atoms, 12 k-points, spin-polarised): 24 min on 16 vCPUs (AMD EPYC).", "HSE06 DFPT permittivity and Born charges with their ground state (28 atoms, 12 k-points, spin-polarised): 42 min on 32 vCPUs (AMD EPYC).", "Together these used 29 vCPU-hours."]}}